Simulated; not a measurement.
{"formula": "LiH", "space_group": "Fm-3m", "property": "the optical frequencies, with the atoms that move in each", "method": {"name": "lattice dynamics at Γ, starting from the crystal as relaxed in r²SCANh", "program": "our DFT code", "run_in": "r²SCANh", "as_run": ["Our DFT code calculated the vibrations at Γ by perturbation theory in r²SCANh, for the relaxed crystal."], "in_general": "The harmonic frequencies at the zone centre of the primitive cell are calculated in the ground state's own method and magnetic order, for a metal or an insulator. They leave out the longitudinal shift, anharmonicity and the rest of the zone, so they can't show that a crystal is stable. Against 15 or more crystals' measurements, r²SCAN's and HSE06's highest frequency was typically 2 or 3% off, more if soft. Our DFT code gives the force constants, or VASP the forces on displaced atoms, from which our own scripts take them. The scripts impose the crystal's symmetry and the acoustic sum rule, and find the modes."}, "notes": ["Our DFT code calculated the vibrations at Γ by perturbation theory in r²SCANh, for the relaxed crystal."], "structure": {"cell": {"a": 4.002}, "sites": [["Li", "4a", 0, 0, 0], ["H", "4b", 0.5, 0.5, 0.5]], "relaxed_in": "r²SCANh", "starting_structure": "a measured one, of the deuterated compound, from the Crystallography Open Database"}, "values": {"lowest_optical_vibration_at_Γ_in_cm⁻¹": 607, "highest_vibration_at_Γ_without_the_longitudinal_shift_in_cm⁻¹": 607}, "notes_on_the_results": {"notes": ["Optical vibrations at Γ in cm⁻¹: 607 (×3). Its kinetic energy is 87% H and 13% Li. In a polar crystal these are the transverse frequencies.", "Each element's frequency in cm⁻¹, if one of its atoms moved in every primitive cell, all in step, with the other atoms held, as a root mean square over sites and directions: Li 216 and H 567. That leaves out the forces between an atom and its own copies, the nearest 2.8 Å away, so an atom that moved alone could be far faster. The root mean square of all the frequencies at Γ, with the three acoustic ones as zero, is 429 cm⁻¹."]}, "run_times": {"this_calculation": ["Our DFT code, r²SCANh DFPT Γ-point phonons with their ground state (2 atoms, 8×8×8 k-mesh): 7 s on 16 vCPUs (Intel Xeon)."]}}